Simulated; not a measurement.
{"material": "amorphous Si₃₅H₃₃C₃₂ at 1.834 g/cm³", "family": "covalent amorphous films", "design": {"base": "C", "second": "H", "second_percent": 33, "third": "Si", "third_percent": 35, "fourth": null, "fourth_percent": 0, "packing": 80}, "nominal_atomic_percent": {"C": 32.0, "H": 33.0, "Si": 35.0}, "method": "One cell of this glass, which learned potentials quenched from the melt and DFT then relaxed. One cell's values scatter about the glass's. Springs hindered gas molecules from forming while it was hot, and where there is Si they also hinder any O from bonding to C or H. The density is an input. So fast a quench leaves far more dangling bonds than a real film has, and the composition may really crystallise or unmix. VASP then calculated the cells in r²SCAN+rVV10 at one k-point, without spin. A cell counts as relaxed if no force is over 0.15 eV/Å. A learned potential proposes how the ions follow a strain or a field, and directions in which it slides are pinned. That can leave one cell's modulus a fifth too high. The moduli are Voigt's averages, an upper bound. Neighbours are counted within 0.4 Å of the sum of their covalent radii but not across four-membered rings, and their means are over the atoms other than hydrogen. The mean bond length averages each kind of bond's median, and leaves out bonds to hydrogen. The formation energy is from the elements' crystals and molecules, whose runs had their own cutoff and k-meshes, with no correction. The electrons' responses are plain r²SCAN's. The spectrum is of independent electrons on a finer mesh, with the empty bands raised by HSE06's shift. The index is at 633 nm, from ε∞ in a finite field, with that spectrum's dispersion. A defect's absorption can pull a cell's index below √ε∞.", "check_against_measurements": {"summary": "Against measurements on deposited films, at their measured densities, this method's mean error, and its root-mean-square error in a change, were: Young's modulus 15% high and 31% (9 cases, and 4 with no value); index 31% high and 76% (10 cases, and 7 with no value); dielectric constant κ 4% low and 23% (13 cases, and 1 with no value). Over amorphous materials of all sorts, they were 1% high and 2% for 50 bond lengths, and 1% high and 13% for 53 coordination numbers. The index did no better than predicting no change. No formation energy or thermal conductivity was compared.", "properties": {"Young's modulus": {"bar": "missed, with an error in a change of 31%, against a bar of 22% and 143% for predicting no change", "least_change_taken_as_resolved": "37%"}, "dielectric constant κ": {"bar": "missed, with an error in a change of 23%, against a bar of 15% and 40% for predicting no change", "least_change_taken_as_resolved": "27%"}, "mean bond length": {"bar": "missed, with an error in a change of 2.7% among films, against a bar of 2% and 22% for predicting no change", "least_change_taken_as_resolved": "4%"}, "mean coordination number": {"bar": "missed, with an error in a change of 13% (15% among films), against a bar of 10% and 69% for predicting no change", "least_change_taken_as_resolved": "17%"}}, "failed": {"refractive index": "an error in a change of 76%, against a bar of 3.5% and 18% for predicting no change"}}, "atoms_in_the_cell": {"C": 41, "H": 42, "Si": 45}, "density_g_per_cm3": 1.834, "youngs_modulus_gpa": 74.071, "mean_coordination": 3.953, "mean_bond_length_angstrom": 1.903, "formation_energy_ev_per_atom": 0.046, "pressure_gpa": -1.958, "bulk_modulus_gpa": 38.16, "shear_modulus_gpa": 31.48, "hse06_gap_between_levels_at_gamma_ev": 0.965, "failures": ["It gave no response to a field. Its ε∞ was very uneven or far too large, as a level in the gap can make it, and is left out."], "structure_from_the_learned_potential": {"cubic_cell_side_angstrom": 11.765, "positions_angstrom": {"C": [[0.871, 10.222, 7.891], [3.22, 8.058, 7.697], [7.958, 9.066, 4.349], [9.837, 3.274, 5.715], [10.15, 8.866, 2.247], [0.312, 8.166, 9.958], [9.558, 7.914, 8.188], [0.375, 7.47, 3.758], [0.221, 0.453, 5.498], [10.71, 9.512, 5.392], [6.182, 1.894, 1.628], [7.275, 4.272, 6.041], [7.895, 3.015, 3.4], [1.875, 8.268, 1.216], [0.494, 2.214, 3.494], [3.013, 0.369, 4.639], [2.136, 5.021, 7.551], [6.981, 5.034, 1.603], [2.061, 5.044, 2.646], [4.458, 6.92, 2.379], [2.656, 3.268, 5.166], [6.144, 11.668, 3.814], [4.639, 9.149, 4.514], [3.119, 2.216, 2.236], [9.66, 11.627, 3.166], [6.341, 6.589, 4.338], [9.675, 10.521, 9.684], [9.613, 7.933, 11.285], [7.25, 8.004, 1.601], [4.972, 4.181, 3.534], [1.943, 9.525, 5.407], [4.755, 5.011, 6.683], [0.751, 10.623, 3.049], [9.456, 6.598, 5.561], [11.354, 10.58, 0.359], [0.077, 6.379, 0.767], [2.968, 6.556, 5.128], [9.48, 6.293, 2.681], [3.903, 9.722, 3.161], [0.218, 5.003, 5.017], [0.456, 7.358, 6.818]], "H": [[8.529, 10.269, 7.237], [11.198, 4.912, 7.715], [7.639, 1.525, 5.696], [1.77, 10.828, 8.053], [2.072, 4.971, 8.644], [2.303, 6.482, 10.854], [7.181, 7.662, 6.663], [6.457, 10.249, 6.172], [10.225, 11.29, 9.141], [4.096, 10.567, 6.964], [2.616, 1.267, 2.454], [6.656, 8.914, 1.723], [10.375, 3.955, 3.22], [11.582, 5.344, 0.539], [11.212, 0.945, 6.098], [4.171, 4.595, 0.937], [0.646, 0.497, 10.138], [5.243, 1.007, 6.239], [7.2, 9.35, 11.103], [0.925, 1.134, 0.64], [6.827, 5.469, 8.509], [4.093, 1.115, 11.597], [0.847, 3.325, 0.848], [10.5, 5.745, 9.681], [0.143, 10.577, 8.609], [4.432, 8.984, 0.527], [8.65, 10.696, 0.777], [10.201, 2.765, 6.612], [5.912, 10.507, 1.354], [8.743, 7.199, 8.027], [2.269, 10.858, 0.752], [7.291, 9.249, 8.948], [8.632, 11.405, 5.646], [6.965, 5.065, 0.512], [9.116, 4.955, 7.823], [9.007, 11.056, 10.367], [6.088, 3.196, 8.392], [9.457, 3.937, 1.19], [7.09, 6.981, 10.771], [10.539, 1.367, 11.379], [3.627, 2.609, 7.715], [3.901, 8.264, 8.532]], "Si": [[10.457, 7.911, 6.507], [6.352, 10.008, 4.708], [1.256, 8.396, 8.212], [3.676, 8.465, 1.698], [3.561, 9.386, 6.251], [10.299, 7.287, 1.179], [4.499, 1.347, 1.253], [11.144, 3.468, 4.407], [9.018, 4.916, 6.348], [8.683, 4.573, 2.285], [6.344, 3.506, 2.434], [7.363, 1.219, 2.863], [3.947, 2.713, 3.894], [11.451, 0.439, 3.618], [3.887, 5.17, 2.277], [7.756, 8.06, 11.552], [5.011, 11.105, 2.388], [1.171, 6.724, 2.213], [4.79, 0.818, 4.829], [3.391, 6.305, 6.941], [2.017, 4.962, 4.493], [1.678, 1.599, 4.922], [0.453, 10.46, 6.096], [7.726, 7.452, 5.289], [0.476, 5.476, 6.842], [11.402, 9.141, 3.606], [11.749, 0.511, 11.462], [9.877, 10.572, 1.612], [1.537, 3.229, 2.156], [6.265, 4.44, 7.596], [8.596, 8.103, 2.845], [10.426, 7.222, 9.717], [2.412, 10.558, 3.952], [8.669, 9.517, 8.486], [8.103, 2.839, 5.197], [1.136, 10.061, 1.315], [10.755, 9.439, 10.789], [10.727, 6.281, 4.17], [1.478, 7.732, 5.231], [5.822, 4.97, 5.072], [4.553, 7.308, 4.216], [1.231, 7.353, 11.412], [3.315, 3.752, 6.823], [9.229, 10.464, 4.685], [6.32, 6.594, 2.374]]}}, "structure_relaxed_by_dft": {"cubic_cell_side_angstrom": 11.765, "positions_angstrom": {"C": [[0.876, 10.232, 7.901], [3.233, 8.058, 7.704], [7.971, 9.043, 4.365], [9.844, 3.262, 5.728], [10.16, 8.87, 2.247], [0.315, 8.167, 9.946], [9.579, 7.905, 8.178], [0.394, 7.486, 3.758], [0.241, 0.455, 5.488], [10.727, 9.519, 5.389], [6.101, 1.869, 1.77], [7.268, 4.254, 6.062], [7.924, 3.027, 3.412], [1.881, 8.27, 1.205], [0.491, 2.213, 3.487], [3.063, 0.431, 4.612], [2.124, 5.015, 7.543], [6.979, 5.015, 1.627], [2.061, 5.051, 2.631], [4.464, 6.909, 2.386], [2.64, 3.265, 5.157], [6.162, 11.622, 3.843], [4.652, 9.124, 4.541], [3.038, 2.196, 2.174], [9.648, 11.622, 3.162], [6.347, 6.568, 4.342], [9.66, 10.514, 9.672], [9.615, 7.936, 11.284], [7.256, 7.997, 1.607], [4.958, 4.14, 3.571], [1.983, 9.586, 5.402], [4.75, 5.0, 6.698], [0.763, 10.64, 3.026], [9.469, 6.586, 5.561], [11.348, 10.584, 0.344], [0.089, 6.383, 0.755], [2.972, 6.563, 5.125], [9.494, 6.299, 2.685], [3.929, 9.703, 3.157], [0.226, 5.013, 5.011], [0.482, 7.384, 6.8]], "H": [[8.529, 10.251, 7.201], [11.153, 4.975, 7.693], [7.637, 1.492, 5.672], [1.775, 10.846, 8.06], [2.056, 4.949, 8.638], [2.318, 6.491, 10.822], [7.181, 7.631, 6.684], [6.475, 10.225, 6.199], [10.192, 11.319, 9.157], [4.129, 10.576, 6.974], [2.502, 1.27, 2.417], [6.672, 8.916, 1.747], [10.402, 3.941, 3.208], [11.551, 5.355, 0.532], [11.216, 0.937, 6.079], [4.202, 4.562, 0.955], [0.631, 0.537, 10.135], [5.218, 1.382, 6.119], [7.167, 9.344, 11.105], [0.867, 1.166, 0.657], [6.828, 5.474, 8.531], [4.173, 1.069, 11.589], [0.732, 3.372, 0.851], [10.501, 5.725, 9.689], [0.14, 10.58, 8.62], [4.454, 8.962, 0.517], [8.635, 10.694, 0.767], [10.227, 2.783, 6.638], [5.966, 10.517, 1.358], [8.77, 7.184, 7.998], [2.264, 10.859, 0.698], [7.291, 9.224, 8.929], [8.631, 11.415, 5.646], [6.93, 5.039, 0.535], [9.125, 4.947, 7.833], [8.98, 11.006, 10.381], [6.085, 3.193, 8.434], [9.502, 3.955, 1.2], [7.092, 6.967, 10.774], [10.482, 1.353, 11.366], [3.59, 2.581, 7.699], [3.921, 8.245, 8.54]], "Si": [[10.474, 7.914, 6.504], [6.364, 9.959, 4.736], [1.27, 8.404, 8.213], [3.685, 8.448, 1.687], [3.591, 9.381, 6.272], [10.313, 7.296, 1.165], [4.448, 1.285, 1.271], [11.145, 3.469, 4.421], [9.03, 4.912, 6.354], [8.699, 4.573, 2.291], [6.349, 3.502, 2.506], [7.415, 1.182, 2.927], [3.845, 2.71, 3.817], [11.452, 0.435, 3.599], [3.888, 5.167, 2.278], [7.745, 8.057, 11.554], [5.036, 11.065, 2.388], [1.173, 6.744, 2.204], [4.842, 0.761, 4.821], [3.386, 6.3, 6.946], [2.017, 4.99, 4.482], [1.636, 1.65, 4.927], [0.465, 10.466, 6.108], [7.735, 7.424, 5.309], [0.473, 5.5, 6.837], [11.412, 9.147, 3.601], [11.715, 0.527, 11.456], [9.87, 10.567, 1.593], [1.482, 3.258, 2.124], [6.264, 4.434, 7.626], [8.609, 8.097, 2.847], [10.428, 7.207, 9.715], [2.427, 10.551, 3.897], [8.669, 9.506, 8.464], [8.108, 2.83, 5.224], [1.133, 10.066, 1.285], [10.753, 9.446, 10.77], [10.741, 6.294, 4.173], [1.502, 7.758, 5.221], [5.82, 4.959, 5.095], [4.557, 7.288, 4.231], [1.234, 7.348, 11.393], [3.308, 3.749, 6.823], [9.232, 10.451, 4.7], [6.326, 6.589, 2.387]]}}, "run_times": ["melt and quenches on learned NEPs in LAMMPS, and an anneal on PET-MAD-S 1.6, 6 runs (128 to 132 atoms): 3,560 to 8,115 s each on 4 vCPUs (AMD EPYC, Intel Xeon).", "r²SCAN+rVV10 relaxation in VASP, 4 runs (128 to 132 atoms): 729 to 1,104 s each on 16 vCPUs (AMD EPYC, Intel Xeon).", "r²SCAN response to a field in VASP, 2 runs (128 atoms): 916 to 2,110 s each on 16 vCPUs (AMD EPYC, Intel Xeon).", "r²SCAN response to a field in VASP (again, by damped steps, as the Born charges had missed their sum rule) (128 atoms): 3,172 s on 16 vCPUs (Intel Xeon).", "r²SCAN+rVV10 force constants in VASP, 2 runs (128 atoms): 1,067 to 1,075 s each on 16 vCPUs (AMD EPYC).", "r²SCAN+rVV10 elastic constants in VASP, 4 runs (128 to 132 atoms): 1,344 to 2,484 s each on 16 vCPUs (AMD EPYC, Intel Xeon).", "HSE06 levels in VASP, 2 runs (128 atoms): 118 to 135 s each on 16 vCPUs (AMD EPYC, Intel Xeon).", "r²SCAN optical spectrum in VASP, 2 runs (128 atoms): 437 to 858 s each on 16 vCPUs (AMD EPYC, Intel Xeon)."]}